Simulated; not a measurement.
{"formula": "Ca2SnI6", "space_group": "P-31m", "property": "Bader charges", "method": {"name": "r²SCAN+rVV10, with Bader's analysis of the density", "program": "our DFT code", "known_error": "In our tests on over 100 crystals, our DFT code's and VASP's mean charges of an element differed by 0.01 e in the median, and by about 0.3 e at most, in perchlorates, where our DFT code's match a calculation with all the electrons."}, "notes": ["A Bader charge is not an oxidation state: in a salt it's usually smaller, and in an alloy it also counts how the atoms share the space.", "Our own script averages the atoms' charges, and gives any maximum of the density on a bond between two like atoms of a non-metal or metalloid to those atoms.", "The values leave out spin–orbit coupling.", "The remaining notes are on the crystal's structure and ground state.", "The gap of a halide in r²SCAN+rVV10 is typically 25 to 35% too narrow, by our tests.", "With spin–orbit coupling a gap in r²SCAN+rVV10 is usually too narrow, so it needn't be nearer the real one than the gap without."], "values": {"mean_charges_e": {"Ca": 1.52, "Sn": 0.97, "I": -0.67}, "mean_basin_volumes_Å3": {"Ca": 14.6, "Sn": 25.0, "I": 51.2}}, "structure": {"cell": {"a": 7.774, "c": 6.957}, "sites": [["Ca", "2c", "1/3", "2/3", 0], ["Sn", "1a", 0, 0, 0], ["I", "6k", 0.3384, 0, 0.2565]], "relaxed_in": "r²SCAN+rVV10", "starting_structure": "a calculated one from the Alexandria database"}, "ground_state": {"method": "r²SCAN+rVV10", "program": "our DFT code", "energy_above_hull_meV_per_atom": 0, "magnetic_order": "none"}, "run_times": {"this_property": ["Our DFT code, r²SCAN+rVV10 single point with Bader charges (9 atoms, 150 k-points): 36 s on 4 vCPUs (Intel Xeon)."]}}